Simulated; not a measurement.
{"formula": "Li2GeO3", "space_group": "Cmc2_1", "property": "point defect", "of": {"defect": "Nd on Li's site"}, "method": {"name": "r²SCAN supercell at one k-point, searched from several starting structures in PBEsol, corrected for its size, and set against HSE06's band edges, with the 4f electrons of Nd held in the core, as many as Nd³⁺ has", "program": "VASP 6.6.1, with our DFT code for the band edges and the permittivity, and pydefect 0.10.1 for the correction", "known_error": "This sort of defect wasn't checked systematically, but donors' levels deeper than 0.1 eV were 0.4 eV from measured ones on average, and anion vacancies' 0.6 eV; any level at which the 4f shell of Nd gains or loses an electron is missing, and so is any charge that needs one; formation energies were 0.5 eV off for Schottky and Frenkel pairs, nearly all in halides, and a like calculation of neutral oxygen vacancies was 0.8 eV off."}, "notes": ["Charges from +2 to 0 were calculated, in a supercell of 72 atoms whose images lie 9.6 Å apart. There, at one mean-value k-point, away from Γ, VASP relaxed twelve defect structures with PBEsol, and then, with r²SCAN, the best at each charge that the defect held. A relaxation stops, often at its first step in the second functional, once it is predicted to gain under 4 meV more in the first or 8 meV in the second, and that gain is counted. One that runs out of steps may have up to 50 meV left. The size correction (after Kumagai and Oba) uses a static permittivity of 5.8 to 7.5 by axis.", "The remaining notes are on the crystal's structure and ground state.", "The gap in r²SCAN is typically 20 to 30% too narrow, by our tests."], "caution": "Some of these results are doubtful; see the notes after them.", "structure": {"cell": {"a": 9.583, "b": 5.449, "c": 4.852}, "sites": [["Li", "8b", 0.1755, 0.158, 0], ["Ge", "4a", 0, 0.3209, 0.4912], ["O", "4a", 0, 0.3655, 0.8621], ["O", "8b", 0.1532, 0.1813, 0.3974]], "relaxed_in": "r²SCAN", "starting_structure": "a measured one from the Crystallography Open Database"}, "values": {"host_band_gap_eV": 5.67, "stable_charges": [2, 0], "further_charges_may_be_stable": true, "transition_levels": [{"charges": "+2/0", "above_valence_band_eV": 3.86, "below_conduction_band_eV": 1.81}], "formation_energy_with_fermi_level_at_valence_band_top_eV": {"+2": -4.3, "+1": 0.11, "0": 3.42}, "formation_energy_with_fermi_level_in_mid_gap_eV": 1.37, "growth_for_these_energies": {"favours_the_defect": "most", "chemical_potentials_from_elements_at_0_K_eV": {"Nd": -4.64, "Li": -1.73}, "in_equilibrium_with": ["elemental Ge", "solid Li₄GeO₄ from the Materials Project", "solid LiNdGeO₄ from the Materials Project"]}}, "ground_state": {"method": "r²SCAN", "program": "our DFT code", "energy_above_hull_meV_per_atom": 5, "magnetic_order": "none"}, "notes_on_the_results": {"notes": ["Aligned by the mean electrostatic potential, HSE06's valence-band top lies 0.84 eV below r²SCAN's, and its conduction-band bottom 0.35 eV above r²SCAN's, whose gap is 4.48 eV with the supercell's settings. Unless it is said below, a deep level stays put while those edges move, so its depth changes by that edge's shift.", "The level (+2/0) takes more than one electron at once (negative U), and there the charge +1 lies 0.56 eV higher.", "At a charge of +2, it has 5 O at 2.20 to 2.47 Å, where Li had 4 O at 1.93 to 2.13 Å. At a charge of 0, it has 5 O at 2.25 to 2.43 Å, where Li had 4 O at 1.93 to 2.13 Å, and one O atom has moved 1.0 Å towards the defect's site.", "The 4f electrons of Nd are held in the core, so any band edge, level or trapping that they would bring is left out. No run was made at a negative charge, since the search stops where PBEsol shows no level of the defect's own for more electrons, so such a state isn't ruled out.", "O₂ is taken as no richer than at 1000 K and 1 bar, and all else is at 0 K. With the Fermi level less than 2.15 eV above the valence-band top its energy is below zero, so it would form until it had pushed the Fermi level back.", "The size correction reaches 1.7 eV, so the energy at a charge of +2 is less sure. Only the nearest neighbours are listed, so longer bonds may be left out. HSE06 often makes so wide a gap too narrow, by a few tenths of an eV or, in the widest, by over 2 eV, so levels may lie further from one edge or both than is given, and one just inside the true gap may be missed. The edges' error also passes into the formation energies of charged states, and of those with a shallow or localised carrier.", "The remaining notes are on the crystal's structure and ground state.", "The crystal lies 5 meV per atom above another structure of this formula, one built by analogy with a form of Li₂SnO₃, in space group C2/c."]}, "run_times": {"this_property": ["Our DFT code, r²SCAN single point (12 atoms, 96 k-points): 5 s on 4 vCPUs (Intel Xeon 6975P-C).", "Our DFT code, HSE06 single point with band energies (12 atoms, 48 k-points, bands at 3 k-points): 31 s on 16 vCPUs (AMD EPYC).", "Our DFT code, r²SCAN single point with band energies (12 atoms, 162 k-points, bands at 4 k-points): 13 s on 4 vCPUs (AMD EPYC).", "Our DFT code, r²SCAN DFPT Γ-point phonons, permittivity and Born charges with their ground state (12 atoms, 96 k-points, further k-points of its own for the field's response): 35 s on 4 vCPUs (AMD EPYC 9R45).", "pydefect, finite-size charge corrections, 9 runs: 2 to 3 s each on 4 vCPUs, summing to 22 s.", "Its runs, timed or not, include those on the perfect crystal, and any on an element, but not those behind its hull of competing phases."]}}